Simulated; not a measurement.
{"series": "Responses to fields and strains: Fluorite oxides with 4 V on cation sites and 1 cation vacancy, in a cell of 32 formula units, stress-free", "what_changes": "the host", "about": "These values are gathered from the members' own records, and the series may have further members that aren't given here. A pair of members is compared in the methods that have both. The methods disagree on it if two put it in opposite orders, each by more than any stated margin, and it's otherwise too close to tell if one is within that margin. Signs are counted likewise. A percentage is null where the mean size is within the margin. Agreement between methods doesn't show that they're right.", "quantities": [{"quantity": "the polar phase's mean static permittivity", "methods_and_checks": ["DFT, for one domain at 0 K, from structures that the learned potential PET-MAD proposed. Each functional has its own relaxations. Against measurements, the static permittivity of stress-free cells in r²SCAN+rVV10 had errors of −31 to +145% (8 values) in HfO2 and its alloys and −11 to +27% (6 values) in ZrO2 and its alloys."], "members": [{"member": "Hf0.5Zr0.5O2", "note": "In r²SCAN and HSE06 the polar cell lies 30 to 31% of the way from the pure phase to the monoclinic phase or the tetragonal phase, so its piezoelectric constants can be far from an undistorted one's. The polar phase's ions don't respond linearly to fields of ±1 MV/cm in r²SCAN+rVV10, so its linear values may hold only for much smaller ones.", "r²SCAN+rVV10": 34.9, "r²SCAN": 31.9, "PBEsol": 34.4, "LDA": 28.1, "HSE06": 28.9}, {"member": "HfO2", "r²SCAN+rVV10": 25.5, "r²SCAN": 26.8, "PBEsol": 27.0, "LDA": 25.7, "HSE06": 26.4}, {"member": "ZrO2", "note": "In HSE06 the polar cell lies 26% of the way from the pure phase to the tetragonal phase, so its piezoelectric constants can be far from an undistorted one's.", "r²SCAN+rVV10": 30.3, "r²SCAN": 30.9, "PBEsol": 31.1, "LDA": 30.1, "HSE06": 33.9}], "agreement": {"margin": 0.3, "all methods": {"on_each_member's_sign": {"agree": 3, "disagree": 0}, "on_each_pair's_order": {"agree": 2, "disagree": 1}}, "r²SCAN against r²SCAN+rVV10": {"on_each_member's_sign": {"agree": 3, "disagree": 0}, "on_each_pair's_order": {"agree": 3, "disagree": 0}, "mean_difference": -0.367, "mean_absolute_difference_as_percent_of_the_mean_size": 5.4, "mean_absolute_difference_in_changes_between_members_as_percent_of_their_mean_size": 45.7}, "PBEsol against r²SCAN+rVV10": {"on_each_member's_sign": {"agree": 3, "disagree": 0}, "on_each_pair's_order": {"agree": 3, "disagree": 0}, "mean_difference": 0.6, "mean_absolute_difference_as_percent_of_the_mean_size": 3.1, "mean_absolute_difference_in_changes_between_members_as_percent_of_their_mean_size": 21.3}, "LDA against r²SCAN+rVV10": {"on_each_member's_sign": {"agree": 3, "disagree": 0}, "on_each_pair's_order": {"agree": 2, "disagree": 1}, "mean_difference": -2.27, "mean_absolute_difference_as_percent_of_the_mean_size": 7.9, "mean_absolute_difference_in_changes_between_members_as_percent_of_their_mean_size": 74.5}, "HSE06 against r²SCAN+rVV10": {"on_each_member's_sign": {"agree": 3, "disagree": 0}, "on_each_pair's_order": {"agree": 2, "disagree": 1}, "mean_difference": -0.5, "mean_absolute_difference_as_percent_of_the_mean_size": 11.6, "mean_absolute_difference_in_changes_between_members_as_percent_of_their_mean_size": 102.1}}}, {"quantity": "the polar phase's e33, in C/m²", "methods_and_checks": ["DFT, for one domain at 0 K, from structures that the learned potential PET-MAD proposed. Each functional has its own relaxations. Signs are for an axis along the polarisation, as counted from the fluorite structure. This quantity wasn't checked against measurements in HfO2 or ZrO2."], "members": [{"member": "Hf0.5Zr0.5O2", "note": "In r²SCAN and HSE06 the polar cell lies 30 to 31% of the way from the pure phase to the monoclinic phase or the tetragonal phase, so its piezoelectric constants can be far from an undistorted one's. The polar phase's ions don't respond linearly to fields of ±1 MV/cm in r²SCAN+rVV10, so its linear values may hold only for much smaller ones.", "r²SCAN+rVV10": -2.65, "r²SCAN": -2.25, "PBEsol": -2.37, "LDA": -2.03, "HSE06": -1.68}, {"member": "HfO2", "r²SCAN+rVV10": -1.53, "r²SCAN": -1.66, "PBEsol": -1.52, "LDA": -1.7, "HSE06": -2.19}, {"member": "ZrO2", "note": "In HSE06 the polar cell lies 26% of the way from the pure phase to the tetragonal phase, so its piezoelectric constants can be far from an undistorted one's.", "r²SCAN+rVV10": -1.43, "r²SCAN": -1.37, "PBEsol": -1.42, "LDA": -1.76, "HSE06": -2.15}], "agreement": {"margin": 0.015, "all methods": {"on_each_member's_sign": {"agree": 3, "disagree": 0}, "on_each_pair's_order": {"agree": 0, "disagree": 3}}, "r²SCAN against r²SCAN+rVV10": {"on_each_member's_sign": {"agree": 3, "disagree": 0}, "on_each_pair's_order": {"agree": 3, "disagree": 0}, "mean_difference": 0.11, "mean_absolute_difference_as_percent_of_the_mean_size": 10.5, "mean_absolute_difference_in_changes_between_members_as_percent_of_their_mean_size": 43.4}, "PBEsol against r²SCAN+rVV10": {"on_each_member's_sign": {"agree": 3, "disagree": 0}, "on_each_pair's_order": {"agree": 3, "disagree": 0}, "mean_difference": 0.1, "mean_absolute_difference_as_percent_of_the_mean_size": 5.3, "mean_absolute_difference_in_changes_between_members_as_percent_of_their_mean_size": 22.1}, "LDA against r²SCAN+rVV10": {"on_each_member's_sign": {"agree": 3, "disagree": 0}, "on_each_pair's_order": {"agree": 2, "disagree": 1}, "mean_difference": 0.04, "mean_absolute_difference_as_percent_of_the_mean_size": 20.0, "mean_absolute_difference_in_changes_between_members_as_percent_of_their_mean_size": 77.9}, "HSE06 against r²SCAN+rVV10": {"on_each_member's_sign": {"agree": 3, "disagree": 0}, "on_each_pair's_order": {"agree": 1, "disagree": 2}, "mean_difference": -0.137, "mean_absolute_difference_as_percent_of_the_mean_size": 41.9, "mean_absolute_difference_in_changes_between_members_as_percent_of_their_mean_size": 138.5}}}, {"quantity": "the polar phase's d33 with its plane clamped, in pm/V", "methods_and_checks": ["DFT, for one domain at 0 K, from structures that the learned potential PET-MAD proposed. Each functional has its own relaxations. Signs are for an axis along the polarisation, as counted from the fluorite structure. This quantity wasn't checked against measurements in HfO2 or ZrO2."], "members": [{"member": "Hf0.5Zr0.5O2", "note": "In r²SCAN and HSE06 the polar cell lies 30 to 31% of the way from the pure phase to the monoclinic phase or the tetragonal phase, so its piezoelectric constants can be far from an undistorted one's. The polar phase's softest strain has a modulus of 5 GPa in r²SCAN+rVV10, 20 GPa in r²SCAN, 8 GPa in PBEsol, 45 GPa in LDA and 20 GPa in HSE06, so the constants d that involve it are uncertain. The polar phase's ions don't respond linearly to fields of ±1 MV/cm in r²SCAN+rVV10, so its linear values may hold only for much smaller ones.", "r²SCAN+rVV10": -11.39, "r²SCAN": -7.88, "PBEsol": -10.19, "LDA": -7.32, "HSE06": -6.44}, {"member": "HfO2", "r²SCAN+rVV10": -4.52, "r²SCAN": -5.07, "PBEsol": -4.81, "LDA": -4.97, "HSE06": -7.53}, {"member": "ZrO2", "note": "In HSE06 the polar cell lies 26% of the way from the pure phase to the tetragonal phase, so its piezoelectric constants can be far from an undistorted one's. The polar phase's softest strain has a modulus of 49 GPa in r²SCAN+rVV10, 44 GPa in r²SCAN, 46 GPa in PBEsol, 50 GPa in LDA and 28 GPa in HSE06, so the constants d that involve it are uncertain.", "r²SCAN+rVV10": -4.36, "r²SCAN": -4.3, "PBEsol": -4.63, "LDA": -5.34, "HSE06": -7.54}], "agreement": {"margin": 0.05, "all methods": {"on_each_member's_sign": {"agree": 3, "disagree": 0}, "on_each_pair's_order": {"agree": 0, "disagree": 3}}, "r²SCAN against r²SCAN+rVV10": {"on_each_member's_sign": {"agree": 3, "disagree": 0}, "on_each_pair's_order": {"agree": 3, "disagree": 0}, "mean_difference": 1.01, "mean_absolute_difference_as_percent_of_the_mean_size": 20.3, "mean_absolute_difference_in_changes_between_members_as_percent_of_their_mean_size": 57.8}, "PBEsol against r²SCAN+rVV10": {"on_each_member's_sign": {"agree": 3, "disagree": 0}, "on_each_pair's_order": {"agree": 3, "disagree": 0}, "mean_difference": 0.213, "mean_absolute_difference_as_percent_of_the_mean_size": 8.7, "mean_absolute_difference_in_changes_between_members_as_percent_of_their_mean_size": 21.2}, "LDA against r²SCAN+rVV10": {"on_each_member's_sign": {"agree": 3, "disagree": 0}, "on_each_pair's_order": {"agree": 2, "disagree": 1}, "mean_difference": 0.88, "mean_absolute_difference_as_percent_of_the_mean_size": 27.1, "mean_absolute_difference_in_changes_between_members_as_percent_of_their_mean_size": 71.8}, "HSE06 against r²SCAN+rVV10": {"on_each_member's_sign": {"agree": 3, "disagree": 0}, "on_each_pair's_order": {"agree": 0, "disagree": 2, "too_close_to_tell": 1}, "mean_difference": -0.413, "mean_absolute_difference_as_percent_of_the_mean_size": 55.0, "mean_absolute_difference_in_changes_between_members_as_percent_of_their_mean_size": 115.6}}}, {"quantity": "the tetragonal phase's mean static permittivity", "methods_and_checks": ["DFT, for one domain at 0 K, from structures that the learned potential PET-MAD proposed. Each functional has its own relaxations. Against measurements, the static permittivity of stress-free cells in r²SCAN+rVV10 had errors of −31 to +145% (8 values) in HfO2 and its alloys and −11 to +27% (6 values) in ZrO2 and its alloys."], "members": [{"member": "Hf0.5Zr0.5O2", "note": "In every method the tetragonal cell has distorted with the cell's own period, and only 37 to 44% of the Hf and Zr that could have eight bonds keep them. That can halve its permittivity.", "r²SCAN+rVV10": 29.3, "r²SCAN": 30.0, "PBEsol": 31.1, "LDA": 30.1, "HSE06": 29.0}, {"member": "HfO2", "note": "In every method the tetragonal cell has distorted with the cell's own period, and only 33 to 41% of the Hf and Zr that could have eight bonds keep them. That can halve its permittivity.", "r²SCAN+rVV10": 28.1, "r²SCAN": 29.3, "PBEsol": 30.0, "LDA": 28.4, "HSE06": 28.4}, {"member": "ZrO2", "note": "In every method the tetragonal cell has distorted with the cell's own period, and only 41 to 44% of the Hf and Zr that could have eight bonds keep them. That can halve its permittivity.", "r²SCAN+rVV10": 30.3, "r²SCAN": 31.2, "PBEsol": 32.1, "LDA": 30.5, "HSE06": 30.8}], "agreement": {"margin": 0.3, "all methods": {"on_each_member's_sign": {"agree": 3, "disagree": 0}, "on_each_pair's_order": {"agree": 3, "disagree": 0}}, "r²SCAN against r²SCAN+rVV10": {"on_each_member's_sign": {"agree": 3, "disagree": 0}, "on_each_pair's_order": {"agree": 3, "disagree": 0}, "mean_difference": 0.933, "mean_absolute_difference_as_percent_of_the_mean_size": 3.2, "mean_absolute_difference_in_changes_between_members_as_percent_of_their_mean_size": 22.7}, "PBEsol against r²SCAN+rVV10": {"on_each_member's_sign": {"agree": 3, "disagree": 0}, "on_each_pair's_order": {"agree": 3, "disagree": 0}, "mean_difference": 1.83, "mean_absolute_difference_as_percent_of_the_mean_size": 6.3, "mean_absolute_difference_in_changes_between_members_as_percent_of_their_mean_size": 4.5}, "LDA against r²SCAN+rVV10": {"on_each_member's_sign": {"agree": 3, "disagree": 0}, "on_each_pair's_order": {"agree": 3, "disagree": 0}, "mean_difference": 0.433, "mean_absolute_difference_as_percent_of_the_mean_size": 1.5, "mean_absolute_difference_in_changes_between_members_as_percent_of_their_mean_size": 27.3}, "HSE06 against r²SCAN+rVV10": {"on_each_member's_sign": {"agree": 3, "disagree": 0}, "on_each_pair's_order": {"agree": 3, "disagree": 0}, "mean_difference": 0.167, "mean_absolute_difference_as_percent_of_the_mean_size": 1.3, "mean_absolute_difference_in_changes_between_members_as_percent_of_their_mean_size": 36.4}}}, {"quantity": "the monoclinic phase's mean static permittivity", "methods_and_checks": ["DFT, for one domain at 0 K, from structures that the learned potential PET-MAD proposed. Each functional has its own relaxations. Against measurements, the static permittivity of stress-free cells in r²SCAN+rVV10 had errors of −31 to +145% (8 values) in HfO2 and its alloys and −11 to +27% (6 values) in ZrO2 and its alloys."], "members": [{"member": "Hf0.5Zr0.5O2", "r²SCAN+rVV10": 20.6, "r²SCAN": 21.1, "PBEsol": 21.6, "LDA": 20.5, "HSE06": 20.6}, {"member": "HfO2", "r²SCAN+rVV10": 19.5, "r²SCAN": 20.0, "PBEsol": 20.6, "LDA": 19.7, "HSE06": 19.5}, {"member": "ZrO2", "r²SCAN+rVV10": 21.6, "r²SCAN": 22.2, "PBEsol": 22.7, "LDA": 21.3, "HSE06": 21.7}], "agreement": {"margin": 0.2, "all methods": {"on_each_member's_sign": {"agree": 3, "disagree": 0}, "on_each_pair's_order": {"agree": 3, "disagree": 0}}, "r²SCAN against r²SCAN+rVV10": {"on_each_member's_sign": {"agree": 3, "disagree": 0}, "on_each_pair's_order": {"agree": 3, "disagree": 0}, "mean_difference": 0.533, "mean_absolute_difference_as_percent_of_the_mean_size": 2.6, "mean_absolute_difference_in_changes_between_members_as_percent_of_their_mean_size": 4.8}, "PBEsol against r²SCAN+rVV10": {"on_each_member's_sign": {"agree": 3, "disagree": 0}, "on_each_pair's_order": {"agree": 3, "disagree": 0}, "mean_difference": 1.07, "mean_absolute_difference_as_percent_of_the_mean_size": 5.2, "mean_absolute_difference_in_changes_between_members_as_percent_of_their_mean_size": 4.8}, "LDA against r²SCAN+rVV10": {"on_each_member's_sign": {"agree": 3, "disagree": 0}, "on_each_pair's_order": {"agree": 3, "disagree": 0}, "mean_difference": -0.0667, "mean_absolute_difference_as_percent_of_the_mean_size": 1.0, "mean_absolute_difference_in_changes_between_members_as_percent_of_their_mean_size": 23.8}, "HSE06 against r²SCAN+rVV10": {"on_each_member's_sign": {"agree": 3, "disagree": 0}, "on_each_pair's_order": {"agree": 3, "disagree": 0}, "mean_difference": 0.0333, "mean_absolute_difference_as_percent_of_the_mean_size": 0.2, "mean_absolute_difference_in_changes_between_members_as_percent_of_their_mean_size": 4.8}}}]}